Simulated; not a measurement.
{"material": "amorphous Al₆₆Si₃₄ oxide", "family": "silicate glasses and oxynitrides", "design": {"base": "Al", "second": "Si", "second_percent": 34, "third": null, "third_percent": 0, "fourth": null, "fourth_percent": 0, "nitrogen": 0}, "nominal_atomic_percent": {"Al": 24.72, "O": 62.55, "Si": 12.73}, "method": "One cell of this glass, which learned potentials quenched from the melt and DFT then relaxed. One cell's values scatter about the glass's. Springs kept the hot anions from pairing. So fast a quench leaves more disorder than a real glass has, and the composition may really crystallise or unmix. VASP then calculated the cells in r²SCAN+rVV10 at one k-point, without spin. A cell counts as relaxed if no force is over 0.15 eV/Å. A learned potential proposes how the ions follow a strain or a field, and directions in which it slides are pinned. That can leave one cell's modulus a fifth too high. The moduli are Voigt's averages, an upper bound. Neighbours are counted within 1.32 times the cation's usual distance to its three nearest anions, and their means are over the cations. The mean bond length averages each kind of bond's median. The formation energy is from the elements' crystals and molecules, whose runs had their own cutoff and k-meshes, with no correction. The electrons' responses are plain r²SCAN's. The spectrum is of independent electrons on a finer mesh, with the empty bands raised by HSE06's shift. Tauc's line is fitted where α is 30,000 to 200,000 per cm, and no gap is given where it ends well below the cells' lowest transitions. The index is at 633 nm, from ε∞ in a finite field, with that spectrum's dispersion.", "check_against_measurements": {"summary": "Against measurements on dense films and bulk glasses of oxides and oxynitrides, this method's mean error, and its root-mean-square error in a change, were: density 1% low and 5% (45 cases); Young's modulus 18% low and 21% (29 cases); index 1% high and 3% (34 cases); dielectric constant κ 3% low and 37% (76 cases); Tauc gap 13% low and 23% (31 cases, and 1 with no value). Over amorphous materials of all sorts, they were 1% high and 2% for 50 bond lengths, and 1% high and 13% for 53 coordination numbers. No formation energy or thermal conductivity was compared.", "properties": {"density": {"bar": "met", "least_change_taken_as_resolved": "12%"}, "Young's modulus": {"bar": "missed, with an error in a change of 21% (23% among films), against a bar of 11% and 64% for predicting no change", "least_change_taken_as_resolved": "26%"}, "refractive index": {"bar": "missed, with an error in a change of 4.1% among films, against a bar of 3.5% and 19% for predicting no change", "least_change_taken_as_resolved": "7%"}, "dielectric constant κ": {"bar": "missed, with an error in a change of 37% (45% among films), against a bar of 15% and 90% for predicting no change", "least_change_taken_as_resolved": "57%"}, "Tauc gap": {"bar": "missed, with an error in a change of 23%, against a bar of 9% and 39% for predicting no change", "least_change_taken_as_resolved": "26%"}, "mean bond length": {"bar": "missed, with an error in a change of 2.7% among films, against a bar of 2% and 22% for predicting no change", "least_change_taken_as_resolved": "4%"}, "mean coordination number": {"bar": "missed, with an error in a change of 13% (15% among films), against a bar of 10% and 69% for predicting no change", "least_change_taken_as_resolved": "17%"}}}, "atoms_in_the_cell": {"Al": 24, "O": 60, "Si": 12}, "density_g_per_cm3": 2.85, "youngs_modulus_gpa": 123.776, "mean_coordination": 4.333, "mean_bond_length_angstrom": 1.751, "formation_energy_ev_per_atom": -3.096, "bulk_modulus_gpa": 83.994, "shear_modulus_gpa": 49.337, "failures": [], "structure_from_the_learned_potential": {"cubic_cell_side_angstrom": 10.43, "positions_angstrom": {"Al": [[2.01, 2.083, 10.166], [9.401, 8.373, 2.673], [0.956, 5.435, 9.699], [5.871, 8.102, 6.831], [1.654, 7.275, 1.18], [4.982, 10.206, 4.376], [10.045, 10.357, 5.83], [8.263, 3.209, 2.152], [2.805, 8.124, 6.178], [0.591, 4.056, 3.63], [3.343, 5.037, 4.208], [1.923, 0.895, 4.0], [9.014, 1.029, 0.664], [0.227, 5.333, 6.648], [4.613, 8.747, 0.729], [6.801, 8.326, 2.116], [1.795, 0.541, 7.236], [8.903, 1.127, 8.061], [4.88, 5.829, 7.837], [8.666, 6.416, 0.38], [7.417, 9.21, 9.632], [2.65, 9.411, 9.255], [3.353, 4.489, 10.405], [8.121, 6.428, 8.211]], "O": [[7.192, 5.35, 0.546], [1.498, 8.982, 0.255], [8.239, 1.374, 2.274], [0.009, 6.394, 0.43], [9.343, 8.919, 6.472], [6.849, 3.887, 2.849], [0.92, 5.979, 8.081], [5.538, 7.172, 1.28], [0.412, 1.146, 0.372], [2.336, 9.233, 7.478], [8.747, 5.111, 9.21], [6.402, 9.339, 8.167], [9.669, 9.665, 1.382], [6.458, 6.604, 7.778], [5.364, 8.82, 3.153], [9.522, 7.529, 4.327], [3.52, 8.872, 4.67], [3.958, 10.349, 1.024], [1.61, 3.794, 9.969], [1.786, 5.417, 3.288], [4.847, 4.159, 7.38], [4.258, 3.68, 3.689], [6.459, 9.312, 0.657], [3.203, 7.947, 2.008], [1.543, 7.214, 5.363], [9.027, 6.354, 6.695], [0.513, 3.596, 6.686], [4.008, 8.45, 9.59], [2.654, 1.944, 6.613], [8.258, 7.321, 1.847], [5.284, 2.071, 1.844], [8.261, 7.65, 9.492], [4.735, 5.619, 9.618], [6.415, 0.776, 4.139], [9.175, 0.678, 4.552], [5.267, 1.458, 7.893], [4.288, 6.458, 4.005], [6.521, 3.393, 9.187], [7.92, 9.324, 3.172], [10.412, 5.287, 4.808], [2.426, 6.006, 0.225], [1.332, 0.027, 5.395], [1.356, 0.029, 2.611], [0.004, 0.688, 7.392], [1.467, 2.658, 4.362], [7.095, 7.844, 5.575], [3.695, 0.832, 3.553], [8.404, 0.276, 9.587], [2.696, 2.166, 1.387], [3.922, 2.99, 9.574], [4.724, 4.596, 1.34], [4.242, 7.235, 6.864], [9.795, 3.794, 2.537], [2.279, 0.722, 9.041], [8.95, 2.789, 8.348], [5.325, 9.868, 6.131], [7.641, 0.807, 6.908], [8.485, 2.843, 0.403], [0.651, 7.579, 2.68], [2.684, 4.568, 5.739]], "Si": [[6.179, 0.304, 7.248], [8.106, 3.582, 9.413], [0.693, 6.654, 4.109], [5.11, 2.987, 8.455], [3.997, 7.895, 3.422], [0.78, 10.166, 1.17], [7.888, 0.471, 3.631], [8.675, 7.687, 5.73], [3.905, 1.229, 1.901], [5.657, 5.741, 0.552], [5.333, 3.529, 2.543], [1.893, 3.192, 5.988]]}}, "structure_relaxed_by_dft": {"cubic_cell_side_angstrom": 10.425, "positions_angstrom": {"Al": [[2.023, 2.089, 10.16], [9.395, 8.365, 2.667], [0.96, 5.435, 9.686], [5.863, 8.093, 6.83], [1.652, 7.274, 1.174], [4.978, 10.203, 4.377], [10.053, 10.351, 5.824], [8.268, 3.208, 2.149], [2.803, 8.124, 6.173], [0.605, 4.052, 3.626], [3.348, 5.037, 4.214], [1.925, 0.901, 3.998], [9.015, 1.031, 0.664], [0.206, 5.318, 6.644], [4.61, 8.747, 0.723], [6.794, 8.322, 2.115], [1.796, 0.543, 7.241], [8.898, 1.127, 8.053], [4.863, 5.824, 7.828], [8.662, 6.412, 0.371], [7.417, 9.209, 9.628], [2.64, 9.4, 9.244], [3.349, 4.487, 10.408], [8.109, 6.424, 8.2]], "O": [[7.186, 5.351, 0.545], [1.496, 8.976, 0.254], [8.237, 1.376, 2.273], [0.007, 6.391, 0.421], [9.357, 8.907, 6.459], [6.86, 3.891, 2.852], [0.927, 5.973, 8.064], [5.53, 7.173, 1.281], [0.414, 1.152, 0.376], [2.329, 9.227, 7.474], [8.732, 5.113, 9.205], [6.405, 9.324, 8.162], [9.662, 9.665, 1.38], [6.445, 6.591, 7.768], [5.36, 8.823, 3.147], [9.515, 7.516, 4.315], [3.519, 8.873, 4.668], [3.962, 10.343, 1.038], [1.608, 3.796, 9.956], [1.796, 5.415, 3.283], [4.829, 4.149, 7.382], [4.271, 3.681, 3.706], [6.454, 9.307, 0.653], [3.197, 7.944, 2.004], [1.547, 7.229, 5.348], [9.022, 6.348, 6.688], [0.505, 3.587, 6.683], [4.004, 8.448, 9.579], [2.661, 1.95, 6.634], [8.249, 7.319, 1.836], [5.289, 2.075, 1.841], [8.252, 7.647, 9.481], [4.728, 5.612, 9.614], [6.411, 0.776, 4.141], [9.177, 0.681, 4.555], [5.26, 1.447, 7.905], [4.292, 6.456, 3.996], [6.51, 3.389, 9.189], [7.918, 9.319, 3.167], [10.416, 5.281, 4.804], [2.424, 6.003, 0.224], [1.343, 0.038, 5.399], [1.355, 0.029, 2.616], [0.004, 0.679, 7.392], [1.481, 2.659, 4.366], [7.089, 7.85, 5.574], [3.695, 0.841, 3.558], [8.404, 0.275, 9.582], [2.694, 2.174, 1.394], [3.91, 2.978, 9.585], [4.723, 4.593, 1.347], [4.234, 7.232, 6.857], [9.806, 3.778, 2.532], [2.276, 0.716, 9.045], [8.937, 2.789, 8.335], [5.314, 9.861, 6.131], [7.634, 0.801, 6.906], [8.479, 2.842, 0.401], [0.647, 7.571, 2.666], [2.681, 4.576, 5.743]], "Si": [[6.171, 0.298, 7.25], [8.095, 3.581, 9.406], [0.696, 6.655, 4.102], [5.097, 2.979, 8.461], [3.992, 7.896, 3.417], [0.781, 10.164, 1.171], [7.887, 0.472, 3.633], [8.671, 7.681, 5.719], [3.905, 1.235, 1.906], [5.649, 5.74, 0.553], [5.34, 3.532, 2.552], [1.897, 3.192, 5.998]]}}, "run_times": ["melt and quench on the learned potential PET-MAD-S 1.6 (with VASP's single points, to correct its pressure), 4 runs (96 to 104 atoms): 2,760 to 6,846 s each on 4 vCPUs (AMD EPYC, Intel Xeon).", "r²SCAN+rVV10 relaxation in VASP, 6 runs (96 to 104 atoms): 166 to 361 s each on 16 vCPUs (AMD EPYC, Intel Xeon).", "r²SCAN response to a field in VASP, 4 runs (96 to 104 atoms): 445 to 1,262 s each on 16 vCPUs (AMD EPYC, Intel Xeon).", "r²SCAN+rVV10 force constants in VASP, 4 runs (96 to 104 atoms): 507 to 585 s each on 16 vCPUs (AMD EPYC).", "r²SCAN+rVV10 elastic constants in VASP, 6 runs (96 to 104 atoms): 587 to 1,052 s each on 16 vCPUs (AMD EPYC, Intel Xeon).", "HSE06 levels in VASP, 4 runs (96 to 104 atoms): 91 to 320 s each on 16 vCPUs (AMD EPYC, Intel Xeon).", "r²SCAN optical spectrum in VASP, 4 runs (96 to 104 atoms): 332 to 677 s each on 16 vCPUs (AMD EPYC).", "melt and quench on the learned potential PET-MAD-S 1.6, 2 runs (96 atoms): 2,805 to 2,963 s each on 4 vCPUs (Intel Xeon)."]}